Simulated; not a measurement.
{"property": "adsorption energy", "adsorbate": "BuSH", "adsorbate_name": "butanethiol", "adsorbate_formula": "C4H10S", "surface": "TiN(111), with a full layer of O in the places of the next N, and H on one O in three", "series": ["Adsorption of H2S and the thiols, RSH, on TiN(111), with a full layer of O in the places of the next N, and H on one O in three, changing the group R", "Adsorption of butyl compounds, BuX, on TiN(111), with a full layer of O in the places of the next N, and H on one O in three, changing the head group X", "Adsorption of BuSH on the metals, nitrides and oxides that meet in selective deposition, changing the surface", "Adsorption of BuSH on TiN(111), changing how the surface is ended"], "definition": "The energy of the slab with one adsorbate, less those of the relaxed clean slab and the free adsorbate, so that a negative one means binding. It has no zero-point, thermal or spin–orbit term.", "method": "Plane-wave PAW DFT, with a dipole correction and Gaussian smearing of 0.2 eV, extrapolated to none. r²SCAN+rVV10 relaxed the slabs at a cutoff of 570 eV with a shifted 2×2 mesh, and their energies are single points with a shifted 3×3 mesh. rev-vdW-DF2 and vdW-DF2 each relaxed the lowest structure and its references again, with no search of its own (so a looser form may be lower in it) and with the slab scaled to its own lattice, at 510 eV (570 for vdW-DF2). The free adsorbate is in a box, at Γ with 0.01 eV of smearing, relaxed from a conformer that the learned potential OrbMol chose. The DFT code's cutoffs are the middle of a smooth edge, and its single points have its search for lower electronic states. The slab's runs have no spin.", "slab": "The slab was cut from the bulk crystal, with 7 atomic layers, of which 4 are Ti. The lowest 3 are held at the bulk's places. A held layer of O covers its back. Its cell has 48 Ti, 36 N, 24 O and 4 H, and one adsorbate on one side, which is 1.08 per nm².", "search": "The learned potential PET-MAD with D3 and another learned potential proposed poses from 240 starts and 48 further moves. DFT took a few steps in 10 trials, and went on to relax 4. The search was for the whole molecule, and didn't look for its reactions, whose products may lie much lower. Starts were put in contact, so a barrier may lie between the gas and a structure here.", "known_errors": "This sort of face wasn't checked against measurements. On others r²SCAN+rVV10 mostly bound small adsorbates too strongly, with mean errors of 23% for atoms, radicals and CO on bare metals, 31% for other molecules there and 41% on bare conducting compounds. Against the RPA on its own structures, on Cu, Ru, Mo and TiN, r²SCAN+rVV10 bound molecules more strongly by 0.42 eV on average (44%, in 38 cases), and atoms and radicals by 0.45 eV (12%, in 17). rev-vdW-DF2 did so by 21% and 13%. In 70 random cases, two searches that were at least as thorough as this one differed by over 0.05 eV in five (by up to 1.2 eV, or about 50%), and in a sixth only one of them found a minimum with the molecule whole. So a lower structure is missed in a few per cent or more. In 25 cases, 1.3 to 2 times the area moved the energy by 0.02 eV on average (1%), and 0.19 at most. On ten metallic faces two more held layers moved CO's and O's energies by 0.06 eV on average (2%), and by 0.13 at most.", "notes": ["The full, ordered layer is an idealised ending."], "adsorption_energy_eV": {"r²SCAN+rVV10": -0.87, "rev-vdW-DF2": -0.79, "vdW-DF2": -0.74}, "agreement": "The 3 functionals agree on the sign. They span 0.13 eV, or 15% of r²SCAN+rVV10's value.", "log10_of_the_desorption_rate_per_s": {"about": "Only an estimate, which takes the binding energy for the barrier. Its prefactor of 1e16 per second is assumed, and could be off by two or three powers of ten. Each 0.1 eV of error in the energy is about another, and r²SCAN+rVV10 mostly binds too strongly, so the true rate is probably higher, and may lie outside the range. A reaction may come first.", "150 °C": {"r²SCAN+rVV10": 6, "range_over_the_functionals": [6, 7]}, "300 °C": {"r²SCAN+rVV10": 8, "range_over_the_functionals": [8, 9]}}, "in_r²SCAN+rVV10": {"geometry": {"about": "A bond here is a distance within 0.4 Å of the sum of two covalent radii, or 0.3 Å with H.", "binding": "No atom of it is within bonding distance of the surface. It accepts 1 hydrogen bond.", "hydrogen_bonds_ang": [{"surface O–H···S": 2.12}], "height_of_its_lowest_S_over_the_outermost_O_ang": 2.91, "its_most_changed_bonds_free_and_adsorbed_ang": {"S–C": [[1.82, 1.832]]}, "largest_move_in_the_slab_but_for_H_ang": {"O": 0.02}, "shortest_distance_to_its_periodic_images_ang": 4.44}, "parts_of_the_energy_eV": {"straining_the_slab": 0.05, "straining_the_adsorbate": 0.06, "between_its_periodic_images_without_the_slab": -0.01, "joining_the_two_in_those_shapes": -0.97}, "rVV10's_term_within_the_whole_eV": -0.42, "bader_charges_e": {"net_on_the_adsorbate's_atoms": 0.08, "at_its_closest_bonds_before_and_after": {"surface H (which had bonds to 1 O)": [0.61, 0.6], "adsorbate S (which had bonds to 1 C and 1 H)": [0.0, -0.05]}}, "dipole_of_the_free_adsorbate_debye": 1.87, "work_function_clean_and_covered_eV": [3.53, 3.51], "other_relaxed_structures": [{"binding": "No atom of it is within bonding distance of the surface. It donates 1 hydrogen bond and accepts 1 hydrogen bond.", "energy_from_the_same_zero_eV": -0.85}], "structure": {"about": "In Å, from the slab's nearest atom, with z along the outward normal.", "cell_ang": [[10.347, 0.0, 0.0], [-5.174, 8.961, 0.0], [0.0, 0.0, 31.0]], "adsorbate": ["C 0.67 -0.28 2.18", "C 0.06 -1.68 2.09", "C 1.13 -2.76 2.05", "C 0.53 -4.15 1.94", "S 1.86 -5.41 1.88", "H 1.20 -0.14 3.12", "H 1.41 -0.12 1.39", "H -0.09 0.50 2.12", "H -0.56 -1.77 1.19", "H -0.61 -1.84 2.95", "H 1.78 -2.58 1.19", "H 1.76 -2.69 2.95", "H -0.04 -4.24 1.02", "H -0.12 -4.37 2.80", "H 1.22 -6.29 1.08"], "nearest_atoms_of_the_slab": ["H 0.00 0.00 0.00", "H 2.53 -4.66 0.01", "O -0.01 -3.02 -1.06", "O 0.00 -6.00 -1.05", "O 2.58 -1.52 -1.06", "O -0.01 -0.02 -0.96", "H -2.64 -4.52 0.01", "O 2.57 -7.49 -1.06", "O 2.58 -4.51 -0.97", "O -2.59 -1.52 -1.06", "O 2.58 1.46 -1.06", "H -0.02 -9.02 0.01", "Ti 0.79 -4.51 -2.09", "O -2.60 -4.51 -0.95", "Ti 0.89 -7.43 -2.08", "Ti 0.89 -1.59 -2.09", "O -0.01 -8.99 -0.95", "Ti -1.69 -2.94 -2.08", "Ti 3.48 -2.95 -2.06", "Ti 0.90 1.54 -2.08", "Ti 3.48 -6.06 -2.09"]}}, "as_the_other_functionals_relaxed_it": {"rev-vdW-DF2": {"lattice_longer_by_percent": 0.1, "distance_from_its_C_to_H_ang": 2.34}, "vdW-DF2": {"lattice_longer_by_percent": 2.5, "distance_from_its_H_to_H_ang": 1.94}}, "orbital_levels_from_the_vacuum_eV": {"about": "An empty level within 1.2 eV of the vacuum is left out.", "r²SCAN+rVV10": {"free_adsorbate": {"highest_filled": -5.72}}}, "runs_below": "They are those on the slab with its adsorbate, and any that ran out of memory. The references' had like inputs, and are left out with their warnings. The first steps were stopped after six on purpose, which the DFT code can call a failure.", "run_times": ["relaxations with a learned potential, and not DFT (127 atoms): 41 s on one shared H100.", "search for poses with the learned potential PET-MAD-S 1.6.0 and D3 (127 atoms): 896 s on 16 vCPUs (Intel Xeon).", "r²SCAN+rVV10 first steps from several poses in the DFT code, 3 runs (127 atoms): 439 to 840 s each on 8 vCPUs (AMD EPYC).", "r²SCAN+rVV10 relaxation, 3 runs (127 atoms): 73 to 92 s each on 8 vCPUs (AMD EPYC).", "run in the DFT code that needed more memory, 2 runs: 444 to 1,067 s each on 8 vCPUs (AMD EPYC, Intel Xeon).", "r²SCAN+rVV10 single point (127 atoms): 290 s on 16 vCPUs (AMD EPYC).", "r²SCAN+rVV10 single point, 3 runs (127 atoms): 411 to 620 s each on 8 vCPUs (AMD EPYC).", "rev-vdW-DF2 relaxation (127 atoms): 291 s on 8 vCPUs (AMD EPYC).", "rev-vdW-DF2 single point (127 atoms): 101 s on 8 vCPUs (AMD EPYC).", "vdW-DF2 relaxation (127 atoms): 504 s on 8 vCPUs (AMD EPYC).", "vdW-DF2 single point (127 atoms): 79 s on 16 vCPUs (AMD EPYC)."]}